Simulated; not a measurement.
{"formula": "MnNi2Pt6", "space_group": "C2/m", "property": "magnetic ground state among collinear orders", "method": {"name": "r²SCAN", "program": "dft", "known_error": "On metals of V to Ni other than oxides and halides in our tests, it told rightly whether a magnet has a net moment or is an antiferromagnet in 82 of 96, made strong magnets' net moments 14% too large on average, and gave moments to 13 of 22 that have no magnetic order. Its competing phases and elements may have used any of our builds. Put on one zero, their energies agreed within 0.13 meV per atom in nine of ten, but about one magnetic run in fifty ended in another state."}, "notes": ["The moments are spins alone, and a site's is that within a sphere whose radius is about 0.4 of its atom's shortest bond.", "A label such as Pt1 counts that element's sites, in the structure's order.", "The values with spin–orbit coupling rest on a further run, with no atom moved and the spins started along c. All the others leave it out.", "Plain r²SCAN's moments in the antiferromagnetic metals that we tested were about right where the measured ones are large, but 1 to 2 μB too high where those are about 2 μB or less. Plain r²SCAN also gives moments, small or large, to many metals that have no magnetic order."], "caution": "Some of these results are doubtful; see the notes after them.", "structure": {"cell": {"a": 8.508, "b": 3.874, "c": 8.132, "beta": 106.52}, "sites": [["Mn", "2a", 0, 0, 0], ["Ni", "4i", 0.3324, 0, 0.7765], ["Pt", "4i", -0.0012, 0, 0.6782], ["Pt", "4i", 0.3337, 0, 0.4465], ["Pt", "4i", 0.3344, 0, 0.1048]], "relaxed_in": "r²SCAN", "starting_structure": "a calculated one from the Alexandria database"}, "values": {"magnetic_order": "antiferromagnetic", "kind_of_order_is_decided_in_this_method": true, "net_moment_μB_per_formula_unit": 0.0, "site_moments_μB": {"Mn": [3.93, -3.93], "Ni": [1.04, -1.04], "Pt1": [0.1, -0.1], "Pt2": [0.12, -0.12], "Pt3": [0.06, -0.06]}, "with_spin_orbit": {"sizes_of_spin_moments_μB": {"Mn": 3.91, "Ni": 1.0}}, "without_it_on_the_same_k_points": {"sizes_of_spin_moments_μB": {"Mn": 3.93, "Ni": 1.05}}, "list_of_orders": [{"order": "the ground state's order (spins opposed in none of the Mn–Mn pairs at 3.88 Å, all at 4.68 Å and all at 8.14 Å)", "energy_meV_per_magnetic_atom": -10.7}, {"order": "parallel spins", "energy_meV_per_magnetic_atom": 0}, {"order": "spins opposed in none of the Mn–Mn pairs at 3.88 Å, all at 4.68 Å and none at 8.14 Å", "energy_meV_per_magnetic_atom": 6.2}, {"order": "spins opposed in none of the Mn–Mn pairs at 3.88 Å, none at 4.68 Å and all at 8.14 Å", "energy_meV_per_magnetic_atom": 11.5}, {"order": "spins opposed in all of the Mn–Mn pairs at 3.88 Å, half at 4.68 Å and all at 8.14 Å", "energy_meV_per_magnetic_atom": 21}]}, "ground_state": {"method": "r²SCAN", "program": "dft", "energy_above_hull_meV_per_atom": 45}, "notes_on_the_results": {"notes": ["By their coarse meshes of k-points, the list's energies can be several meV off.", "Spins are parallel out to 2.76 Å, and opposed in all of the Mn–Ni pairs at 3.77 Å and in none of the Mn–Mn pairs at 3.87 Å.", "This is the lowest state found from eight collinear starts. The list's distances and energies, per Mn or Ni atom, are from rougher runs with fewer k-points, on the structure relaxed from parallel spins. With the two compared states relaxed and with the full k-points, this state lies 12.4 meV per Mn or Ni atom below parallel spins. The list leaves out further states, from +24 up."]}}